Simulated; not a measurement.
{"material": "amorphous SiO₂/largely crystalline HfO₂ with an oxide layer of 50% Al and 50% Ba", "family": "dipole layers between amorphous silica and largely crystalline hafnia", "design": {"dopant": "Ba", "codopant": "Al", "share": 50}, "added_cations_1e14_per_cm2": {"Al": 3.63, "Ba": 3.63}, "method": "Learned potentials made this structure. NEP89 quenched the two films, and PET-MAD relaxed them, and then, with every mass set to 25 u, melted the middle of the stack at 5000 K, held it at 3200 K for 4.5 ps, cooled it to 1400 K in 9 ps and then to 100 K, and relaxed it. r²SCAN at 500 eV (PAW, Γ point, dipole correction) then relaxed it for up to 12 steps, towards 0.12 eV/Å. Atoms tagged 0 stayed where the potentials put them, and those tagged 2 moved as one body. The undoped stacks' and crystalline oxides' values were calculated beforehand in the DFT code, with the same PAW files. A threshold shift is the vacuum step of a blank, which is the same stack with a layer of HfO₂, less this stack's.", "check_against_measurements": "This method missed its check: for six elements, differences between mean shifts were 0.32 V off, where 0.25 was allowed and predicting no change gives 0.44. That supports a large change's direction, and not its size. The other quantities are unchecked. Measured with Al alone, in other stacks: +40 mV for each 10¹⁴/cm² (Suarez-Segovia et al., IEEE Electron Device Letters), and +0.12 V for 0.56 nm of its oxide (Zheng et al., IEEE Transactions on Electron Devices, 2022). No measured shift was compared for Ba.", "limits": "There is no silicon channel, gate metal or fixed charge, and the layer was put at the interface by hand. The potentials have no explicit long-range electrostatics. PET-MAD's energies favour large dipoles more than r²SCAN's do, so it probably exaggerates differences between layers. The slab's free faces can set its gap. The melt's height is fixed by an assumed volume for each oxide, which the added thickness mostly repeats.", "note": "This is one small glass. Its step scatters from glass to glass by 0.6 to 1.2 V, depending on the layer, so only the mean of many is a prediction. A state's shares are as the DFT code divides it among the atoms, and another division would give other shares.", "zero_of_the_shifts": "The blank only adds HfO₂ to HfO₂, which should shift nothing, yet its vacuum step lies 0.26 ± 0.05 V from that of the stack with no layer, for an unknown cause. So the zero of these shifts is unsure by about that much, and those from the blank were mostly more negative than the measured ones.", "threshold_shift_of_all_cells_V": {"mean": -0.695, "standard_error": 0.081, "cells": 128, "mean_from_the_stack_with_no_layer": -0.43}, "r2SCAN": {"vacuum_step_hafnia_less_silica_eV": -0.207, "slab_gap_eV": 4.391, "highest_filled_state_shares": {"Si": 0.0, "O": 0.96, "Hf": 0.04, "Al": 0.0, "Ba": 0.0}, "lowest_empty_state_shares": {"Si": 0.01, "O": 0.43, "Hf": 0.56, "Al": 0.0, "Ba": 0.01}, "threshold_shift_V": -1.935, "largest_force_left_eV_per_angstrom": 0.094, "dopants": {"Al": {"effective_coordination_number": 4.19, "oxygen_bond_angstrom": 1.791, "share_of_its_oxygens_on_Si": 0.53, "share_of_its_oxygens_on_Hf": 0.53}, "Ba": {"effective_coordination_number": 5.71, "oxygen_bond_angstrom": 2.751, "share_of_its_oxygens_on_Si": 0.76, "share_of_its_oxygens_on_Hf": 0.28}}, "Si_O_Si_bridges": 40, "oxygens_on_one_Si": 16, "O_O_bonds": 0}, "structure_from_the_learned_potentials": {"cell_angstrom": [10.5, 10.5, 29.0], "elements": "Si Si O O O Si O Si Si O O Si O O Si O O O O O O Si O O Si Si Si Si O O O Si O O O O Si O Si O O O O O Si O O O Si O O Si O Si O O Si O O O Si O Si O O O O O Si O Si O Hf O Hf O O O O O O O O O Hf Hf Hf Hf O O O O O O O Hf Hf Hf O O O O O Hf Hf O O O O Hf O Hf O O O Hf O Hf Hf O Hf O O Hf O O O O Hf Hf Hf O Hf O O O O O Hf O Hf O O O Al Ba Ba O Al O O O O O Al O Ba O O Ba Al O", "tags": "110100111011100001001011010000100110001000000011011111000101111100111011111111111121212121222112112221222221222212122122121212212121112121111222111111111111111111", "positions_angstrom": [[8.435, 7.077, 14.394], [5.717, 7.506, 9.502], [6.332, 1.3, 5.167], [4.451, 6.575, 9.96], [5.314, 8.679, 8.374], [4.929, 1.329, 6.021], [2.678, 1.942, 10.138], [8.481, 4.572, 10.423], [2.19, 9.222, 14.031], [9.841, 3.925, 6.894], [8.812, 3.273, 11.327], [8.002, 4.214, 15.427], [1.058, 3.595, 11.372], [1.359, 10.039, 5.414], [8.41, 9.022, 7.361], [3.289, 8.158, 5.594], [5.456, 6.79, 6.39], [7.257, 5.367, 11.064], [3.045, 9.826, 7.607], [9.927, 9.384, 6.932], [5.585, 6.378, 13.092], [8.284, 3.799, 7.356], [3.99, 1.166, 12.316], [2.006, 2.97, 16.418], [10.483, 0.13, 6.059], [0.961, 6.42, 13.939], [7.74, 1.018, 5.941], [6.879, 6.454, 7.085], [4.402, 2.863, 6.101], [0.426, 1.409, 6.929], [0.257, 1.044, 10.884], [3.821, 6.833, 6.373], [3.861, 0.31, 5.33], [7.573, 1.608, 12.71], [10.118, 1.988, 13.361], [8.003, 7.577, 6.756], [0.567, 2.962, 7.32], [3.082, 6.84, 7.851], [1.132, 2.302, 10.34], [7.867, 2.301, 6.928], [8.279, 9.181, 8.953], [9.19, 0.723, 5.188], [6.716, 6.516, 8.704], [3.444, 5.372, 5.747], [4.472, 10.071, 8.38], [1.948, 3.514, 6.746], [6.69, 3.46, 16.006], [4.366, 10.484, 9.929], [2.856, 9.693, 5.976], [10.05, 7.049, 14.43], [8.132, 6.995, 12.773], [3.378, 5.79, 9.041], [6.468, 7.838, 10.911], [8.768, 2.709, 12.873], [8.104, 3.951, 8.948], [0.556, 2.949, 8.938], [3.469, 4.04, 6.696], [7.841, 8.38, 15.045], [7.447, 10.14, 6.723], [4.611, 1.059, 15.28], [6.7, 6.591, 12.03], [5.359, 2.356, 10.345], [0.905, 5.148, 11.011], [9.885, 5.459, 10.365], [3.98, 4.497, 8.201], [5.157, 0.792, 7.554], [2.031, 5.559, 9.914], [9.0, 10.031, 12.79], [4.127, 1.458, 10.74], [7.414, 4.981, 6.66], [7.719, 0.192, 13.587], [6.442, 10.052, 17.246], [7.694, 6.544, 19.678], [3.82, 0.062, 17.88], [7.628, 1.128, 19.766], [2.349, 5.404, 19.78], [1.19, 9.726, 12.864], [7.827, 5.838, 15.307], [5.878, 7.856, 20.216], [9.416, 3.829, 16.262], [1.954, 10.196, 15.326], [9.328, 0.155, 19.37], [2.398, 9.551, 23.824], [5.897, 5.336, 19.933], [2.396, 2.867, 22.299], [2.794, 1.089, 16.482], [5.895, 8.116, 22.304], [6.433, 1.261, 16.323], [4.146, 6.713, 21.818], [5.84, 2.607, 20.122], [9.397, 9.548, 23.829], [7.646, 9.235, 22.012], [2.395, 1.491, 23.771], [0.939, 7.928, 18.093], [2.62, 2.638, 20.103], [4.148, 0.202, 23.396], [2.485, 9.129, 18.577], [9.436, 3.886, 18.502], [2.396, 6.742, 23.774], [0.646, 9.235, 22.009], [0.649, 6.714, 21.818], [4.225, 2.495, 17.994], [0.646, 3.985, 22.006], [5.896, 2.868, 22.299], [7.647, 0.201, 23.397], [2.394, 4.3, 23.825], [7.644, 6.715, 21.818], [1.271, 0.249, 17.814], [4.145, 1.464, 21.815], [7.647, 5.451, 23.398], [0.649, 1.463, 21.813], [9.396, 2.867, 22.298], [7.651, 4.894, 18.223], [5.898, 4.296, 23.828], [5.903, 10.476, 19.724], [4.146, 5.451, 23.4], [7.648, 1.463, 21.814], [4.207, 6.493, 19.68], [0.647, 5.451, 23.396], [9.397, 6.738, 23.772], [0.619, 1.066, 19.649], [4.147, 3.985, 22.011], [9.415, 7.788, 20.184], [9.396, 8.117, 22.303], [2.451, 7.867, 20.196], [4.149, 9.238, 22.007], [9.396, 1.487, 23.767], [0.613, 2.695, 18.571], [2.397, 8.118, 22.302], [4.171, 1.202, 19.675], [0.647, 0.202, 23.395], [4.305, 8.04, 18.245], [2.47, 3.864, 18.463], [8.338, 3.873, 13.872], [5.896, 9.545, 23.833], [4.211, 5.054, 18.073], [9.397, 4.298, 23.826], [2.42, 0.029, 20.072], [5.895, 3.898, 18.474], [9.119, 2.656, 20.135], [0.648, 6.68, 19.641], [5.897, 1.485, 23.766], [7.647, 3.985, 22.009], [5.894, 6.736, 23.774], [5.96, 8.927, 18.649], [9.288, 9.198, 17.061], [7.373, 1.199, 9.899], [1.211, 5.054, 14.701], [0.717, 4.179, 16.086], [6.263, 10.046, 13.438], [3.77, 9.287, 13.767], [9.574, 5.37, 19.759], [7.328, 7.797, 18.209], [7.328, 2.138, 18.04], [4.674, 0.268, 13.602], [2.007, 7.605, 14.312], [9.566, 8.252, 10.877], [7.925, 0.735, 15.129], [0.759, 4.994, 17.7], [5.308, 7.621, 15.254], [0.035, 0.493, 12.568], [0.956, 6.156, 12.296]]}, "structure_after_r2SCAN": {"cell_angstrom": [10.5, 10.5, 29.0], "elements": "Si Si O O O Si O Si Si O O Si O O Si O O O O O O Si O O Si Si Si Si O O O Si O O O O Si O Si O O O O O Si O O O Si O O Si O Si O O Si O O O Si O Si O O O O O Si O Si O Hf O Hf O O O O O O O O O Hf Hf Hf Hf O O O O O O O Hf Hf Hf O O O O O Hf Hf O O O O Hf O Hf O O O Hf O Hf Hf O Hf O O Hf O O O O Hf Hf Hf O Hf O O O O O Hf O Hf O O O Al Ba Ba O Al O O O O O Al O Ba O O Ba Al O", "tags": "110100111011100001001011010000100110001000000011011111000101111100111011111111111121212121222112112221222221222212122122121212212121112121111222111111111111111111", "positions_angstrom": [[8.497, 7.121, 14.256], [5.723, 7.509, 9.502], [6.332, 1.3, 5.167], [4.459, 6.574, 9.954], [5.314, 8.679, 8.374], [4.929, 1.329, 6.021], [2.745, 2.052, 10.022], [8.507, 4.561, 10.403], [2.252, 9.217, 13.849], [9.841, 3.925, 6.894], [8.899, 3.244, 11.243], [8.041, 4.259, 15.262], [1.11, 3.623, 11.358], [1.359, 10.039, 5.414], [8.41, 9.022, 7.361], [3.289, 8.158, 5.594], [5.456, 6.79, 6.39], [7.266, 5.329, 11.033], [3.045, 9.826, 7.607], [9.927, 9.384, 6.932], [5.707, 6.386, 13.09], [8.284, 3.799, 7.356], [3.982, 1.273, 12.227], [2.031, 3.002, 16.214], [10.483, 0.13, 6.059], [0.998, 6.476, 13.84], [7.74, 1.018, 5.941], [6.879, 6.454, 7.085], [4.402, 2.863, 6.101], [0.426, 1.409, 6.929], [0.363, 1.059, 10.835], [3.821, 6.833, 6.373], [3.861, 0.31, 5.33], [7.617, 1.635, 12.626], [10.163, 1.971, 13.303], [8.003, 7.577, 6.756], [0.567, 2.962, 7.32], [3.082, 6.84, 7.851], [1.197, 2.341, 10.312], [7.867, 2.301, 6.928], [8.279, 9.181, 8.953], [9.19, 0.723, 5.188], [6.716, 6.516, 8.704], [3.444, 5.372, 5.747], [4.472, 10.071, 8.38], [1.948, 3.514, 6.746], [6.722, 3.483, 15.78], [4.341, 10.504, 9.914], [2.856, 9.693, 5.976], [10.118, 7.163, 14.343], [8.255, 6.978, 12.636], [3.392, 5.791, 9.035], [6.493, 7.835, 10.89], [8.828, 2.709, 12.792], [8.104, 3.951, 8.948], [0.556, 2.949, 8.938], [3.469, 4.04, 6.696], [7.87, 8.451, 14.816], [7.447, 10.14, 6.723], [4.642, 1.075, 15.095], [6.774, 6.588, 11.985], [5.433, 2.355, 10.242], [0.914, 5.162, 10.966], [9.9, 5.456, 10.317], [3.98, 4.497, 8.201], [5.157, 0.792, 7.554], [2.025, 5.569, 9.863], [9.024, 10.053, 12.635], [4.164, 1.52, 10.652], [7.414, 4.981, 6.66], [7.751, 0.187, 13.462], [6.437, 10.058, 17.014], [7.713, 6.55, 19.427], [3.836, 0.063, 17.652], [7.65, 1.108, 19.534], [2.367, 5.395, 19.563], [1.189, 9.661, 12.708], [7.92, 5.889, 15.186], [5.896, 7.848, 19.959], [9.44, 3.821, 16.078], [2.014, 10.219, 15.112], [9.354, 0.161, 19.128], [2.41, 9.533, 23.573], [5.908, 5.334, 19.701], [2.408, 2.849, 22.048], [2.828, 1.122, 16.288], [5.907, 8.098, 22.053], [6.46, 1.284, 16.129], [4.158, 6.695, 21.567], [5.858, 2.592, 19.883], [9.409, 9.529, 23.578], [7.658, 9.217, 21.761], [2.407, 1.473, 23.52], [0.962, 7.928, 17.841], [2.622, 2.607, 19.849], [4.16, 0.184, 23.145], [2.497, 9.126, 18.337], [9.444, 3.886, 18.302], [2.408, 6.724, 23.523], [0.658, 9.216, 21.758], [0.661, 6.696, 21.566], [4.244, 2.493, 17.759], [0.658, 3.967, 21.755], [5.908, 2.85, 22.048], [7.659, 0.182, 23.146], [2.406, 4.282, 23.574], [7.657, 6.697, 21.567], [1.294, 0.277, 17.584], [4.157, 1.446, 21.564], [7.659, 5.433, 23.146], [0.661, 1.445, 21.562], [9.408, 2.849, 22.047], [7.665, 4.898, 17.997], [5.91, 4.278, 23.577], [5.921, 10.462, 19.489], [4.158, 5.433, 23.148], [7.66, 1.445, 21.563], [4.218, 6.495, 19.438], [0.659, 5.432, 23.145], [9.409, 6.72, 23.52], [0.65, 1.077, 19.409], [4.159, 3.967, 21.76], [9.43, 7.788, 19.912], [9.408, 8.099, 22.052], [2.466, 7.855, 19.939], [4.162, 9.219, 21.756], [9.408, 1.469, 23.516], [0.624, 2.712, 18.341], [2.41, 8.1, 22.05], [4.192, 1.186, 19.445], [0.659, 0.184, 23.144], [4.32, 8.046, 17.998], [2.485, 3.876, 18.249], [8.408, 3.941, 13.706], [5.908, 9.527, 23.582], [4.225, 5.065, 17.848], [9.409, 4.28, 23.575], [2.435, 0.008, 19.842], [5.909, 3.908, 18.258], [9.125, 2.639, 19.897], [0.663, 6.667, 19.387], [5.91, 1.467, 23.515], [7.659, 3.967, 21.758], [5.906, 6.718, 23.523], [5.978, 8.927, 18.415], [9.342, 9.229, 16.853], [7.443, 1.175, 9.848], [1.209, 5.082, 14.544], [0.727, 4.18, 15.913], [6.285, 10.094, 13.253], [3.815, 9.302, 13.525], [9.587, 5.361, 19.552], [7.331, 7.791, 17.942], [7.344, 2.138, 17.819], [4.697, 0.303, 13.442], [2.094, 7.613, 14.193], [9.724, 8.258, 10.814], [7.987, 0.731, 14.992], [0.767, 5.02, 17.507], [5.373, 7.718, 15.183], [0.077, 0.487, 12.485], [0.962, 6.229, 12.197]]}, "run_times": ["melt and quench of 2 cells with the learned potential PET-MAD, 64 runs (162 atoms): 2,515 to 5,271 s each on 4 vCPUs (AMD EPYC, Intel Xeon).", "r²SCAN relaxation, 128 runs (162 atoms): 84 to 915 s each on 16 vCPUs (AMD EPYC, Intel Xeon).", "HSE06 single point, 4 runs (162 atoms): 379 to 1,149 s each on 16 vCPUs (AMD EPYC, Intel Xeon)."]}